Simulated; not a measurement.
{"formula": "C12H8MnN6O5", "space_group": "P-1", "property": "effective masses", "method": {"name": "r²SCAN+rVV10 without spin–orbit coupling or phonons, as the bare bands' conductivity masses, averaged over each edge's carriers at 300 K", "program": "The DFT code and BoltzTraP2 26.3.1"}, "notes": ["A carrier's mass is the harmonic mean over directions.", "The distance to the next band is the least at one k-point, among the states within 0.1 eV of the edge.", "The moments are held in their order, which a real crystal may have lost at 300 K. Another order, even of nearly the same energy, can halve or double a heavy mass.", "Values are capped at 50 mₑ. A heavier mass is only rough, and the interpolation's noise can make it far too light.", "Coordinates of k are in the reciprocal axes of the conventional cell.", "The remaining notes are on the crystal's structure and ground state.", "Without a U, the gap in r²SCAN+rVV10 of a compound with moments on an open d shell can be several times too narrow.", "r²SCAN+rVV10 can choose the wrong magnetic order, or give one to a crystal that really has none."], "caution": "Some of these results are doubtful; see the notes after them.", "values": {"electron_mass_mₑ": 5.5, "electron_masses_by_direction_mₑ": {"at 19° from the normal to the ab plane": 3.2, "at 9° from [11−1]": 5.0, "at 9° from [1−10]": 39}, "electron_density_of_states_mass_mₑ": 5.1, "effective_density_of_conduction_states_at_300_K_per_cm3": 2.9e+20, "conduction_bottom_at": "zone-boundary point k = (0.5, 0.5, −0.5)", "distance_to_the_next_conduction_band_of_its_spin_eV": 0.14, "hole_mass_mₑ": "over 50", "hole_masses_by_direction_mₑ": {"along a": 35, "at 2° from the normal to the ab plane": "over 50", "at 16° from b": "over 50"}, "hole_density_of_states_mass_mₑ": 18, "effective_density_of_valence_states_at_300_K_per_cm3": 1.9e+21, "valence_top_at": "zone-boundary point k = (0.5, 0, −0.5)", "distance_to_the_next_valence_band_of_its_spin_eV": 0.13}, "structure": {"cell": {"a": 8.728, "b": 9.268, "c": 9.59, "alpha": 108.76, "beta": 109.89, "gamma": 105.22}, "sites": [["Mn", "2i", 0.1215, 0.2981, 0.4875], ["C", "2i", 0.0669, 0.6093, 0.1694], ["C", "2i", 0.1167, 0.4831, 0.9341], ["C", "2i", 0.1306, 0.7067, 0.3525], ["C", "2i", 0.1437, 0.2628, 0.1578], ["C", "2i", 0.182, 0.5913, 0.0999], ["C", "2i", 0.2367, 0.671, 0.7198], ["C", "2i", 0.3205, 0.9466, 0.9438], ["C", "2i", 0.3775, 0.254, 0.3127], ["C", "2i", 0.3789, 0.8414, 0.8574], ["C", "2i", 0.3798, 0.1163, 0.6385], ["C", "2i", 0.4352, 0.1002, 0.0819], ["C", "2i", 0.4901, 0.6193, 0.2465], ["O", "2i", 0.0023, 0.9835, 0.6838], ["O", "2i", 0.0218, 0.7627, 0.3886], ["O", "2i", 0.0766, 0.6534, 0.6683], ["O", "2i", 0.2745, 0.7239, 0.4536], ["O", "2i", 0.286, 0.5554, 0.6765], ["N", "2i", 0.1973, 0.1902, 0.0532], ["N", "2i", 0.2492, 0.3035, 0.3187], ["N", "2i", 0.3492, 0.1871, 0.1547], ["N", "2i", 0.3493, 0.2556, 0.6492], ["N", "2i", 0.3705, 0.6815, 0.1991], ["N", "2i", 0.4516, 0.8516, 0.2725], ["H", "2i", -0.0053, 0.0712, 0.6488], ["H", "2i", 0.0274, 0.2892, 0.1194], ["H", "2i", 0.0673, 0.0456, 0.8047], ["H", "2i", 0.208, 0.4719, 0.8821], ["H", "2i", 0.1785, 0.9034, 0.9035], ["H", "2i", 0.276, -0.0096, 0.568], ["H", "2i", 0.4588, 0.4879, 0.2061], ["H", "2i", 0.4895, 0.2633, 0.4147]], "relaxed_in": "r²SCAN+rVV10", "starting_structure": "a measured one from the Crystallography Open Database"}, "ground_state": {"method": "r²SCAN+rVV10", "program": "dft", "energy_above_hull_meV_per_atom": 229, "magnetic_order": "antiferromagnetic"}, "notes_on_the_results": {"notes": ["The valence band comes within 0.02 eV of its top at the zone-boundary point k = (0.5, 0.5, −0.5) too.", "Holes, whose edge lies at the zone-boundary point k = (0.5, 0, −0.5): 34.8 mₑ along a, 780 at 2° from the normal to the ab plane and 2500 at 16° from b, with a harmonic mean of 98. Their band comes within 0.02 eV of that edge at the zone-boundary point k = (0.5, 0.5, −0.5), where the gap counts as direct. Their density-of-states mass, with all bands and valleys, is 17.9 mₑ. At the edge's own wavevector, the next band of its spin lies 0.19 eV lower. Among the states within 0.1 eV of the edge, that vertical distance falls to about 0.13 eV.", "The gap of these bands, 1.65 eV, is well under HSE06's, 3.18, so their edges may be other states than the real ones, or have other shapes."], "on_the_method": {"known_error": "We have no test on magnets or on bands as narrow as its electrons' and holes', whose masses depend strongly on the functional, and whose real carriers often hop as small polarons."}}, "run_times": {"this_property": ["r²SCAN+rVV10 single point with band energies, 4 runs (64 atoms, 80 k-points, spin-polarised): from 2.5 min (bands at 50 k-points) to 6.9 min (bands at 320 k-points) on 16 vCPUs (AMD EPYC), summing to 21 min.", "BoltzTraP2, band interpolation and Boltzmann transport (64 atoms, 8 bands, 307 irreducible k-points): 4 s on 4 vCPUs (AMD EPYC).", "Together these used 5.6 vCPU-hours."]}}